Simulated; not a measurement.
{"formula": "ZrS2I2", "space_group": "P-1", "property": "spin–orbit splittings at the band edges", "method": {"name": "r²SCAN with spin–orbit coupling", "program": "dft", "known_error": "In our tests on 11 semiconductors with no atom heavier than tellurium, r²SCAN's split-off energies were typically 5% under the measured ones (in Carrier and Wei, arXiv:cond-mat/0403409), while its gaps are usually too narrow, and its spin splittings have had only one test against measurement (Sakano et al., arXiv:1205.3005)."}, "notes": ["The bands, and so the gap, were made self-consistent with spin–orbit coupling, with no atom moved.", "The crystal has an inversion, which with time reversal keeps every level twofold, so no band's spins are split.", "Coordinates of k are in the reciprocal axes of the conventional cell.", "The remaining notes are on the crystal's structure and ground state.", "The gap in r²SCAN+rVV10 is typically 20 to 30% too narrow, by our tests."], "values": {"r²SCAN_gap_without_the_coupling_eV": 1.47, "r²SCAN_gap_with_the_coupling_eV": 1.43, "valence_top_at": "near k = (0.17, −0.21, 0.46)", "conduction_bottom_at": "near k = (0.19, −0.12, 0.23)", "valence_spin_splitting_meV": 0, "valence_spin_splitting_coefficient_α_eV_Å": 0, "conduction_spin_splitting_meV": 0, "conduction_spin_splitting_coefficient_α_eV_Å": 0}, "structure": {"cell": {"a": 7.163, "b": 7.181, "c": 7.864, "alpha": 67.21, "beta": 63.23, "gamma": 61.18}, "sites": [["Zr", "2i", 0.1369, 0.1347, 0.0015], ["S", "2i", 0.1326, 0.0498, 0.7097], ["S", "2i", 0.2915, 0.7776, 0.8878], ["I", "2i", 0.0321, 0.4136, 0.2513], ["I", "2i", 0.4329, 0.81, 0.2532]], "relaxed_in": "r²SCAN+rVV10", "starting_structure": "a calculated one from the Alexandria database"}, "ground_state": {"method": "r²SCAN+rVV10", "program": "dft", "energy_above_hull_meV_per_atom": 7, "magnetic_order": "none"}, "notes_on_the_results": {"notes": ["Without the coupling, neither edge is a threefold level that lies clear of the other bands, so no split-off energy is given."]}, "run_times": {"this_property": ["r²SCAN single point (10 atoms, 48 k-points): 13 s on 4 vCPUs (Intel Xeon).", "r²SCAN single point (10 atoms, 150 k-points): 10 s on 16 vCPUs (AMD EPYC).", "r²SCAN single point with band energies, 2 runs (10 atoms, 48 k-points): 11 s (bands at 126 k-points) and 11 s (bands at 54 k-points) on 16 vCPUs (Intel Xeon).", "r²SCAN single point with band energies (10 atoms, 48 k-points, bands at 30 k-points): 21 s on 4 vCPUs (Intel Xeon).", "r²SCAN+SOC single point with band energies (10 atoms, 48 k-points, with a search for the band edges over many further k-points): 40 s on 16 vCPUs (Intel Xeon).", "Together these used 21 vCPU-minutes."]}}